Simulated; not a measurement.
{"formula": "K3PaV2O8", "space_group": "C2/m", "property": "relaxed structure and formation energy", "method": {"name": "r²SCAN", "program": "dft", "known_error": "On compounds of Pa to Cm in our tests, with or without rVV10, it missed over 50 measured formation enthalpies by 0.07 to 0.08 eV per atom and 147 volumes by 2.2% on average. Its competing phases and elements may have used any of our builds. Put on one zero, their energies agreed within 0.13 meV per atom in nine of ten, but about one magnetic run in fifty ended in another state."}, "notes": ["A learned potential took the relaxation's first steps, and DFT finished it. No distortion of lower symmetry was looked for, except any that an order of spins or orbitals brings, so the crystal may be unstable against one.", "The values with spin–orbit coupling rest on a further run, with no atom moved and the spins started along c. All the others leave it out. With Pa to Cm we haven't tested the coupling's effect on the formation energy against measurement, and it can differ much between functionals and between programs.", "The hull is built from a list of measured and predicted phases of these elements, in the same method. Most of those were relaxed by a learned potential and then loosely by DFT, which in a few left the potential's cell as it was.", "In our tests the cohesive energies of 22 transition metals missed by 0.4 eV per atom on average, and a compound carries its elements' errors in proportion.", "In our tests the cohesive energies of Th to Cm missed by up to 1 eV per atom.", "A label such as K1 counts that element's sites, in the structure's order.", "The formation energy is relative to bcc K, tetragonal Pa, bcc V and O₂ molecules.", "Our list of phases has no other structure of this formula, so none was compared.", "Few compounds of Pa have been made, so a missing competing phase is likelier than usual.", "Protactinium has no stable isotope, so this crystal is radioactive.", "Its gap is called direct or indirect in the zone of the magnetic cell, which is twice as large as the crystal's primitive cell and folds its bands.", "r²SCAN can choose the wrong magnetic order, or give one to a crystal that really has none."], "caution": "Some of these results are doubtful; see the notes after them.", "structure": {"cell": {"a": 10.246, "b": 5.979, "c": 7.589, "beta": 92.61}, "sites": [["K", "2a", 0, 0, 0], ["K", "4i", 0.324, 0, 0.3208], ["Pa", "2c", 0, 0, 0.5], ["V", "4i", 0.3443, 0, 0.7695], ["O", "4i", 0.1797, 0, 0.6549], ["O", "4i", 0.3253, 0, 0.984], ["O", "8j", 0.077, 0.2551, 0.323]], "relaxed_in": "r²SCAN", "before_relaxation": {"source": "a calculated one from the Alexandria database", "space_group": "P-3m1", "cell": {"a": 6.043, "c": 7.736}, "sites": [["K", "1a", 0, 0, 0], ["K", "2d", "1/3", "2/3", 0.3112], ["Pa", "1b", 0, 0, 0.5], ["V", "2d", "1/3", "2/3", 0.7608], ["O", "2d", "1/3", "2/3", 0.9799], ["O", "6i", 0.1696, 0.8304, 0.6659]]}}, "values": {"formation_energy_eV_per_atom": -2.746, "energy_above_hull_meV_per_atom": 76, "cohesive_energy_eV_per_atom": 5.67, "band_gap_eV": 0.63, "gap_is_direct": false, "least_direct_gap_eV": 0.7, "density_g_per_cm3": 4.13, "volume_Å3_per_atom": 16.59, "magnetic_order": "antiferromagnetic", "kind_of_order_is_decided_in_this_method": false, "net_moment_μB_per_formula_unit": 0.0, "formation_energy_with_spin_orbit_eV_per_atom": -2.755, "band_gap_with_spin_orbit_eV": 0.62, "dimensions_of_bonding": 3, "is_polar": false, "nearest_neighbours_Å": {"V–O": 1.65, "Pa–O": 2.14, "K–O": 2.56}, "neighbours": {"K1": "12 O at 2.96 to 3.48 Å", "K2": "10 O (1 at 2.56 and 9 at 2.96 to 3.20 Å)", "Pa": "6 O (2 at 2.14 and 4 at 2.20 Å) [PaO₆ octahedron]", "V": "4 O (1 at 1.65, 2 at 1.83 and 1 at 1.86 Å) [VO₄ tetrahedron, uneven bonds, angles 103 to 117°]", "O1 and O3": "1 V at 1.83 to 1.86 Å, 1 Pa at 2.14 to 2.20 Å and 4 K at 2.96 to 3.27 Å", "O2": "1 V at 1.65 Å and 4 K (1 at 2.56, 1 at 3.34 and 2 at 3.48 Å)"}, "shortest_distances_of_other_pairs_Å": {"K–V": 3.4, "K–Pa": 3.64, "Pa–V": 4.0}, "lowest_mixture_of_other_formulas": [{"formula": "KPaO3", "space_group": "Pm-3m", "share_of_atoms": 0.357, "formation_energy_eV_per_atom": -3.368, "structure_is_from": "the Materials Project"}, {"formula": "K4V2O7", "space_group": "C2/m", "share_of_atoms": 0.334, "formation_energy_eV_per_atom": -2.468, "structure_is_from": "the Materials Project"}, {"formula": "K3V3O8", "space_group": "P-3m1", "share_of_atoms": 0.16, "formation_energy_eV_per_atom": -2.553, "structure_is_from": "the Materials Project"}, {"formula": "KV10O15", "space_group": "Cmce", "share_of_atoms": 0.149, "formation_energy_eV_per_atom": -2.6, "structure_is_by_analogy": true}], "energy_above_that_mixture_meV_per_atom": 76}, "notes_on_the_results": {"notes": ["The crystal's relaxation began in space group P-3m1 with 14 atoms in the primitive cell, and didn't keep that symmetry.", "Through its 6 O, Pa shares corners with 6 V. Through its 4 O, V shares corners with 3 Pa. That count leaves out K.", "The magnetic order is undecided, since the lowest states are too close to rank with confidence.", "The starting structure's symmetry leaves electrons in a partly filled degenerate level, so strains that split it were tried too, and led to this state.", "Spin–orbit coupling changes the gap by at most a third, and on average narrows the direct gaps by under a third of the least one, so the bands are taken not to be inverted by it.", "Without a U, the gap in r²SCAN of a compound with moments on an open d shell can be several times too narrow."]}, "run_times": {"relaxation_and_ground_state": ["The learned potential PET-OMat, first guess at the structure, which DFT may not use (14 atoms): 8 s on 4 vCPUs (AMD EPYC).", "r²SCAN single point, 5 runs (14 atoms, spin-polarised): from 29 s (100 k-points, light settings) to 1.7 min (144 k-points, light settings) on 4 vCPUs (Intel Xeon), summing to 4.3 min.", "r²SCAN single point, 4 runs (spin-polarised): from 15 s to 25 s (both of those: 28 atoms, 72 k-points, light settings) on 16 vCPUs, summing to 77 s.", "r²SCAN relaxation (14 atoms, 240 k-points, spin-polarised, 6 steps): 1.7 min on 16 vCPUs (Intel Xeon).", "r²SCAN single point (14 atoms, 144 k-points, light settings): 17 s on 4 vCPUs (Intel Xeon).", "r²SCAN single point, 19 runs (spin-polarised): from 8 s (14 atoms, 144 k-points, light settings) to 44 s (28 atoms, 108 k-points) on 16 vCPUs, summing to 6.6 min.", "r²SCAN relaxation, 2 runs (spin-polarised): 52 s (28 atoms, 45 k-points, 7 steps) and 58 s (14 atoms, 180 k-points, 12 steps) on 16 vCPUs (Intel Xeon).", "r²SCAN single point with band energies, 3 runs (28 atoms, spin-polarised): from 31 s (36 k-points, bands at 12 k-points) to 77 s (108 k-points, bands at 94 k-points) on 16 vCPUs (Intel Xeon), summing to 2.7 min.", "r²SCAN+SOC single point with band energies, 2 runs (28 atoms, 36 k-points): 76 s (bands at 12 k-points) and 82 s (with a search for the band edges over many further k-points) on 16 vCPUs (Intel Xeon).", "Together these used 4.8 vCPU-hours."]}}